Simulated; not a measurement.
{"formula": "ZrSnGe2O7", "space_group": "C2", "property": "surface energy and band edges", "of": {"face": "(1 1 -1)", "terminations": ["O, with O at 0.16 Å and Zr at 0.46 Å beneath it as cut", "O, with Sn at 0.31 Å beneath it as cut"]}, "method": {"name": "r²SCAN on a slab", "program": "dft"}, "notes": ["The cut breaks 5.2 Zr–O (2.05 to 2.22 Å), 2.6 Ge–O (1.77 Å) and 2.6 Sn–O (2.23 Å) bonds per nm², besides 2.6 Sn–O (2.70 Å) contacts, for the two new faces together.", "The slab's two sides differ, so its energy and stress are their means, and any pair of numbers is in the order of the terminations.", "The slab is bare and stoichiometric. A learned potential (PET-OMat) chose its cut.", "The values leave out spin–orbit coupling.", "The remaining notes are on the crystal's structure and ground state.", "The gap in r²SCAN is typically 20 to 30% too narrow, by our tests."], "caution": "Some of these results are doubtful; see the notes after them.", "values": {"mean_surface_energy_J_per_m2": null, "ionisation_energy_eV": null, "electron_affinity_eV": null}, "structure": {"cell": {"a": 7.2, "b": 8.723, "c": 4.869, "beta": 100.3}, "sites": [["Zr", "2a", 0, 0, 0], ["Sn", "2a", 0, 0.4004, 0], ["Ge", "4c", 0.2196, 0.6837, 0.432], ["O", "2b", 0, 0.6179, 0.5], ["O", "4c", 0.1255, 0.1995, 0.2478], ["O", "4c", 0.1892, 0.849, 0.2248], ["O", "4c", 0.1984, 0.0336, 0.7517]], "relaxed_in": "r²SCAN", "starting_structure": "a calculated one from the Open Quantum Materials Database", "slab": {"atoms": 55, "thickness_A": 19.4, "surface_cell": {"a": 5.66, "b": 7.03, "gamma": 103.4}}}, "ground_state": {"method": "r²SCAN", "program": "dft", "energy_above_hull_meV_per_atom": 94, "magnetic_order": "none"}, "notes_on_the_results": {"notes": ["As cut, the slab has an electric field inside, from a polar cut or from charge that passes between its sides, and it wasn't relaxed. Another termination of this face needn't have one. Such a field tilts a slab's levels, and makes its energy depend on its thickness. So its figures are unreliable, and none is given as a value."], "on_the_method": {"known_error": "None applies, since it gives no value."}}, "run_times": {"this_property": ["The learned potential PET-OMat, first guess at the structure, which DFT may not use (11 atoms): 11 s on 4 vCPUs (AMD EPYC).", "The learned potential PET-OMat, screening and relaxations of candidate slabs, 5 runs (at most 128 atoms): from 1.9 min (1 face) to 7.4 min (12 faces) on 16 vCPUs (AMD EPYC), summing to 16 min.", "r²SCAN single point, 21 runs: from 17 s (33 atoms, 20 k-points, cell with vacuum) to 5.3 min (55 atoms, 80 k-points, cell with vacuum) on 16 vCPUs, summing to 31 min.", "r²SCAN single point, 7 runs: from 15 s (11 atoms, 84 k-points) to 57 s (33 atoms, 6 k-points, cell with vacuum) on 4 vCPUs, summing to 3.0 min.", "r²SCAN relaxation in a fixed cell, 4 runs (cell with vacuum): from 17 s (33 atoms, 8 k-points, 7 steps) to 3.0 min (110 atoms, 6 k-points, 11 steps) on 16 vCPUs, summing to 4.5 min.", "r²SCAN single point with band energies, 2 runs (cell with vacuum): 39 s (55 atoms, 15 k-points, bands at 22 k-points) and 2.3 min (110 atoms, 9 k-points, bands at 20 k-points) on 16 vCPUs (AMD EPYC).", "r²SCAN single point with band energies, 2 runs (11 atoms, bands at 1 k-point): 11 s (36 k-points) and 11 s (54 k-points) on 4 vCPUs (Intel Xeon).", "HSE06 single point with band energies (11 atoms, 36 k-points, bands at 5 k-points): 16 s on 16 vCPUs (Intel Xeon).", "HSE06 single point (33 atoms, 6 k-points, cell with vacuum): 38 s on 16 vCPUs (AMD EPYC).", "Together these used 15 vCPU-hours.", "These runs were for 7 cuts of its faces together."]}}